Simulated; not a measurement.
{"formula": "Ba(OH)Cl", "space_group": "Pnma", "property": "electronic permittivity and Born charges", "method": {"name": "HSE06 perturbation theory, with the ions held, on the structure from r²SCAN", "program": "dft", "known_error": "In our tests of HSE06 on 19 crystals without moments, the electronic permittivity was typically 2% from the measured one, and at worst 35% too low, but no tested crystal was molecular or hydrogen-bonded."}, "notes": ["The indices and the reflectance, at normal incidence, hold well below the gap and above the vibrations, and the polarisability is by Clausius and Mossotti's relation. A single permittivity is a mean over directions, and the single index and the reflectance follow from the mean electronic permittivity. The principal indices are listed lowest first, and the birefringence is their spread.", "Tensors have x along a and y in the plane of a and b, and a Born tensor is that of the atom at its site's listed position, with a row for each direction of the field.", "The structure's stability wasn't tested in HSE06.", "The remaining notes are on the crystal's structure and ground state.", "The gap in r²SCAN is typically 20 to 30% too narrow, by our tests."], "structure": {"cell": {"a": 7.398, "b": 4.709, "c": 8.342}, "sites": [["Ba", "4c", 0.1886, 0.25, 0.1102], ["O", "4c", 0.3369, 0.25, 0.4281], ["H", "4c", 0.2106, 0.25, 0.4577], ["Cl", "4c", 0.493, 0.25, 0.8303]], "relaxed_in": "r²SCAN", "starting_structure": "a calculated one from the Materials Project"}, "values": {"electronic_permittivity": 3.03, "refractive_index": 1.74, "principal_refractive_indices": [1.736, 1.736, 1.75], "birefringence": 0.014, "reflectance_below_the_gap": 0.073, "electronic_polarisability_Å3_per_formula_unit": 7.0, "electronic_permittivity_tensor": [[3.01, 0, 0], [0, 3.06, 0], [0, 0, 3.01]], "born_charges_e": [{"site": "Ba", "mean": 2.68, "tensor": [[2.73, 0, 0.05], [0, 2.73, 0], [0.06, 0, 2.57]]}, {"site": "O", "mean": -1.76, "tensor": [[-1.72, 0, 0.03], [0, -1.76, 0], [0.06, 0, -1.79]]}, {"site": "H", "mean": 0.39, "tensor": [[0.3, 0, -0.11], [0, 0.4, 0], [-0.09, 0, 0.48]]}, {"site": "Cl", "mean": -1.32, "tensor": [[-1.31, 0, -0.11], [0, -1.37, 0], [-0.08, 0, -1.26]]}]}, "ground_state": {"method": "r²SCAN", "program": "dft", "energy_above_hull_meV_per_atom": 0, "magnetic_order": "none"}, "run_times": {"this_property": ["HSE06 single point (16 atoms, 12 k-points): 8 s on 16 vCPUs (AMD EPYC).", "HSE06 DFPT permittivity and Born charges with their ground state (16 atoms, 12 k-points, further k-points of its own for the field's response): 35 s on 16 vCPUs (AMD EPYC).", "Together these used 11 vCPU-minutes."]}}